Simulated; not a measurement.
{"formula": "NaAgGeF6", "space_group": "P-31c", "property": "refractive index and optical absorption", "method": {"name": "r²SCAN by independent particles, moved to HSE06's gap, without excitons, local fields, phonons or spin–orbit coupling", "program": "dft", "known_error": "In our tests on 54 crystals with direct gaps over 1.2 eV, it missed the refractive index measured below the gap by 3% on average, while Abbe numbers were about a quarter too high, and absorption near the edge was often only half the measured."}, "notes": ["The onsets rest on HSE06's gap, which is too narrow in such halides, and leave out excitons, which lower a real edge and so take back part of that error. In our tests on five, that gap lay from 1.5 eV under the measured edge of absorption to 0.3 above it.", "The remaining notes are on the crystal's structure and ground state.", "r²SCAN puts Cu's and Ag's filled d levels too high, so such a compound's gap is typically 1 to 2 eV too narrow, and can close."], "caution": "Some of these results are doubtful; see the notes after them.", "values": {"refractive_index_at_long_wavelengths": 1.45, "electronic_permittivity": 2.09, "refractive_index_at_589_nm": 1.46, "refractive_index_at_589_nm_by_polarisation": {"across c": 1.46, "along c": 1.45}, "birefringence_at_long_wavelengths": 0.006, "birefringence_at_589_nm": 0.006, "abbe_number": 72, "onset_of_direct_absorption_at_1_per_μm_eV": 5.16, "onset_above_band_gap_eV": 0.58, "onset_of_direct_absorption_at_10_per_μm_eV": 7.61, "direct_absorption_at_589_nm_per_μm": 0, "efficiency_of_an_ideal_solar_cell_0.5_μm_thick_by_direct_absorption_percent": 0.0}, "structure": {"cell": {"a": 5.574, "c": 9.364}, "sites": [["Na", "2c", "1/3", "2/3", 0.25], ["Ag", "2b", 0, 0, 0], ["Ge", "2d", "2/3", "1/3", 0.25], ["F", "12i", 0.0633, 0.4027, 0.6407]], "relaxed_in": "r²SCAN", "starting_structure": "a calculated one from the Alexandria database"}, "ground_state": {"method": "r²SCAN", "program": "dft", "energy_above_hull_meV_per_atom": 17, "magnetic_order": "none"}, "notes_on_the_results": {"notes": ["Every transition is moved up by 1.57 eV, which makes the least direct gap 4.59 eV, as in HSE06. That is also its band gap.", "The transition across r²SCAN's least direct gap, at Γ, is forbidden or nearly so: its Kane energy 2|p|²/m is under 0.01 eV. No transition at that point up to 3.0 eV higher has a mean Kane energy of 1 eV.", "Direct absorption that is under 1 per μm, but can still matter in a thick piece, begins at the least direct gap of 4.59 eV.", "The polarisations' onsets lie close together: their spread, from where one reaches 1 per μm to where all do, is 0.02 eV.", "Up to 12 eV, the mean ε₂, smoothed by 0.1 eV, has a peak of 1.3 at 10.7 eV.", "Spin–orbit coupling, which is left out, narrows the band gap by 0.09 eV, and may move the onsets by as much."]}, "run_times": {"this_property": ["HSE06 single point with band energies (18 atoms, 32 k-points, bands at 2 k-points): 23 s on 16 vCPUs (AMD EPYC).", "r²SCAN single point with independent-particle optics (18 atoms, 75 k-points, 139 bands, k·p interpolation between the k-points): 25 s on 4 vCPUs (AMD EPYC).", "r²SCAN single point with independent-particle optics (18 atoms, 75 k-points, 1 k-point for the optics, 29 empty bands): 8 s on 4 vCPUs (AMD EPYC).", "Together these used 8.3 vCPU-minutes."]}}